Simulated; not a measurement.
{"formula": "La6PdGa3", "space_group": "Pnnm", "property": "plasma frequency and Fermi velocity", "method": {"name": "r²SCAN", "program": "The DFT code and BoltzTraP2 26.3.1", "known_error": "In our tests on 28 metals, its plasma frequencies missed the measured ones by 13% in the median and were mostly too high, most of all in the magnets Fe and FeSn, at 1.7 and 2.6 times the measured."}, "notes": ["BoltzTraP2 interpolated the bands from 450 irreducible k-points. The sums over the Fermi surface are at 300 K, without spin–orbit coupling. The plasma frequency is Drude's, unscreened. All electrons are taken to have one mean free path λ, which isn't calculated. Correlations that make electrons heavier are left out."], "values": {"plasma_frequency_eV": 1.76, "rms_fermi_velocity_1e5_m_per_s": 2.04, "resistivity_times_mean_free_path_1e-16_ohm_m2": 34.9, "lowest_plasma_frequency_eV": 1.58, "highest_plasma_frequency_eV": 1.85, "resistivity_times_mean_free_path_along_best_axis_1e-16_ohm_m2": 32.2, "resistivity_times_mean_free_path_along_worst_axis_1e-16_ohm_m2": 38.4}, "structure": {"cell": {"a": 9.462, "b": 11.43, "c": 5.384}, "sites": [["La", "4g", 0.0022, 0.2425, 0], ["La", "4g", 0.3311, 0.4418, 0], ["La", "4g", 0.335, 0.0485, 0], ["Pd", "2a", 0, 0, 0], ["Ga", "2c", 0, 0.5, 0], ["Ga", "4g", 0.3291, 0.749, 0]], "relaxed_in": "r²SCAN", "starting_structure": "a calculated one from the Alexandria database"}, "ground_state": {"method": "r²SCAN", "program": "dft", "energy_above_hull_meV_per_atom": 91, "magnetic_order": "none"}, "notes_on_the_results": {"notes": ["The plasma frequency is 1.85 eV along a, 1.83 along c and 1.58 along b, with a root mean square of 1.76. On their own k-mesh, these sums have 0.82 states per eV and atom at the Fermi level.", "The resistivity times λ is 32.2 × 10⁻¹⁶ Ω m² along a, 34.7 along c and 38.4 along b, with a harmonic mean of 34.9."]}, "run_times": {"this_property": ["r²SCAN single point with band energies, 7 runs (20 atoms, 90 k-points): from 41 s (bands at 36 k-points) to 2.8 min (bands at 320 k-points) on 16 vCPUs (Intel Xeon), summing to 12 min.", "BoltzTraP2, band interpolation and Boltzmann transport, 4 runs (20 atoms, 13 bands): from 2 s (184 irreducible k-points) to 3 s (450 irreducible k-points) on 4 vCPUs, summing to 11 s.", "Together these used 3.2 vCPU-hours."]}}